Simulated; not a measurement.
{"title": "A matched pair for the selective deposition of Ru: Ru(dmbd)(CO)₃, with no inhibitor, on Ru(0001) and on HfO₂", "precursor": "Ru(dmbd)(CO)₃ [tricarbonyl(2,3-dimethylbutadiene)ruthenium]", "co-reactant": "H₂ [hydrogen]", "series": ["Selective deposition: each precursor, with no inhibitor, on two surfaces. The first is bare Ru(0001), and the second is amorphous HfO₂ with 6.7 OH per nm²", "Selective deposition: Ru(dmbd)(CO)₃ [tricarbonyl(2,3-dimethylbutadiene)ruthenium], with no inhibitor, on two surfaces. The first is bare Ru(0001), and the second is each member in turn"], "method": "Plane-wave PAW DFT, on periodic slabs. Learned potentials quenched any glass and proposed the poses and paths, and r²SCAN+rVV10 refined the lowest, so it gives the structures, bond lengths and charges. The other functionals' energies are single points on those structures, with hybrids only where the slab has a gap. A lower pose or path may exist, and only a few sorts of first reaction were searched.", "known_errors": "Such calculations failed our test of whether they predict a measured selectivity. A kinetic rule, which we fixed beforehand, turned their energies into a call of growth on one surface, on the other, or with no selectivity. It was right for 22 of 50 published cases (44%), where always saying “no selectivity” is right for 25. Of the 25 selective cases it got 6 and had 3 backwards, and it called 9 of the other 25 selective. Where all the functionals agreed it was right for 19 of 38. On 24 further cases it got 11, as does that same guess. This tests the slabs, the energies and that rule together, and says nothing of any one energy's accuracy. The simpler comparisons of rates that are given here weren't tested themselves, and neither they nor the methods' agreement should be read as a forecast of whether or where a film grows. Each surface is one small, ideal patch, which is taken to stay as it is. A rate is that of the most reactive site that was found, however scarce, so a face with few such sites can seem as reactive as one with many. Steps, grain boundaries, dirt, later reactions, the precursor's decomposition in the gas and the growth of nuclei are left out, so a ratio of first steps' rates isn't a film's selectivity. This method's transition states missed our check against measurements: r²SCAN+rVV10 put 18 of 19, mostly of small molecules on silicon and metals, lower against the gas than experiments do, and was off by 0.38 eV on average (76% of their mean size, or 3.7 decades in a rate at 250 °C), and rev-vdW-DF2 by 0.30 eV (59%). A second check judged r²SCAN+rVV10's mean errors by pass marks that we fixed beforehand. Its measurements are mostly of small molecules, and its desorptions mostly of weakly bound ones, near 200 K. The 55 free-energy barriers to desorption from metals were 22% off, mostly too high, which passes, but is no better than guessing one value for all (rev-vdW-DF2 was 30% off, mostly too low, and misses). Without Au and Ag r²SCAN+rVV10's error is 32%, which would miss. The 31 on bare oxides and graphite were 18% off, which passes (rev-vdW-DF2 was 29% off, and misses). The 20 prefactors of desorption were 1.5 decades off, mostly too high, which only just passes, but is no better than guessing one value for all. The 16 free-energy barriers to a first reaction on metals were 26% off, mostly too low, which misses (rev-vdW-DF2 was 26% off, mostly too low, and misses). The 14 free-energy barriers to a layer's decomposition on metals were 51% off, mostly too high, which misses, and is no better than guessing one value for all (rev-vdW-DF2 was 50% off, and misses). The worst was four times too high, in a perfect layer that left its fragments no free site, and 3 more layers gave no value. The 10 chances that a precursor reacts at a collision were 4.2 decades off, too high in 8, which misses, and is no better than guessing one value for all (rev-vdW-DF2 was 4.0 decades off, too high in 8, and misses). About half of those references are our estimates from the dose that saturates a face, whereas the calculation is for its best site. The 12 chances that H₂ or CH₄ reacts at a collision with a metal were 1.6 decades off, too high in 12, which passes (rev-vdW-DF2 was 1.0 decades off, too high in 10, and passes). The 43 full layers' densities were 27% off, which misses. On metals the outcome was right for 42 of 43 molecules that react on heating, and 18 of 27 that leave whole, which misses. Another 5 of its slowest cases hadn't ended. No rate was checked for a precursor of Mo, Ru or Hf, on a native oxide, or for any precursor on a layer.", "definitions": "Energies are electronic ones, in eV, with no zero-point term. A binding energy, a top and a reaction energy count from the surface and the molecule apart, and are negative where they lie lower. A reaction's top is its highest saddle, or what stands in for one, and its products may lie higher still. Its barrier is that top above the whole molecule's bound state, as it's given. No barrier was searched between that state and the gas or a path's start, so the desorption barrier is taken as the binding's size. A reaction's values are those of the site where its path was followed, and its product may lie lower at another. A table of the fastest reaction's rates takes each method's own fastest at each temperature. A star marks what is bound to the surface, and ·H a molecule or ligand that has taken up a hydrogen.", "rates": {"about": "Rates are by transition-state theory, from each named method's energies on r²SCAN+rVV10's structures, with a value for each temperature. The spread is the range of the methods' logarithms. rev-vdW-DF2 and optB88-vdW are close kin, so their agreement shows little. Gases are ideal, with their translation, rigid rotation, symmetry number and spin. Calculated vibrations are r²SCAN+rVV10's harmonic ones, of the whole molecule and of the surface's light atoms that it engages. A small imaginary one counts as real, and any under 50 cm⁻¹ is raised to that. Estimated vibrations come from a rule of ours, which turns a gas's rigid motions into soft vibrations and is fitted to calculated ones, so their prefactors are only typical ones. On 919 calculated states, most of them outside that fit, it misses the free energy's thermal part by 12% on average (about 13-fold in a rate at 280 °C), and by far more with bulky ligands, so it's shifted to match a like calculated state where there is one. Every site is taken to cover 0.2 nm², to match the calculated one, to ignore its neighbours and to trap each molecule that strikes it while it's empty. Desorption follows from that by detailed balance. “At once” marks a constant over kT/h, about 10¹³ s⁻¹, where this theory fails and no spread is given. A reaction's rate is how fast an unreacted site is converted for good, if that were its only reaction. A product can fall back until its by-product leaves, or until a further step uses it up, which is assumed to take a second. Only the time that a site spends unreacted is counted, so a rate can exceed that step's. A reaction with no barrier, whose product lies below the bound molecule, is taken straight from the gas, with no wait as that molecule, so its rate is an upper limit. An H atom that splits off an arriving molecule on a metal is assumed not to return. The rate includes the wait for a molecule, so it can't exceed the collisions, and methods that all reach that limit may still differ on the barrier. Tunnelling, other conformers and a weakly bound molecule's free gliding are left out, so the spread isn't the whole error. These are single steps on an ideal face, and not rates of growth.", "celsius": [150, 250, 350], "pressures_Pa": {"co-reactant": 100}}, "surfaces": {"Ru(0001)": {"is": "bare Ru(0001)", "work_function_eV": {"r²SCAN+rVV10": 5.15}}, "HfO₂": {"is": "amorphous HfO₂ with 6.7 OH per nm²", "note": "This is one patch of 1.2 nm² of one glass, whose sites differ from each other and from other patches'.", "slab's_band_edges_from_the_vacuum_eV": {"r²SCAN+rVV10": {"highest_filled": -5.69, "lowest_empty": -1.4}, "HSE06-D3(BJ)": {"highest_filled": -6.39, "lowest_empty": -1.07}}}}, "precursor_on_the_clean_surfaces": {"Ru(0001)": {"cell": "1.01 nm², 64 atoms before the gas, 3×3 k-points and 540 eV", "whole_molecule": {"held_by": "9 bonds between its C and the face's Ru, 3 bonds between its O and the face's Ru and 3 bonds between its Ru and the face's Ru", "shortest_distances_Å": {"its C to the face's Ru": 2.13, "its O to the face's Ru": 2.13, "its Ru to the face's Ru": 2.76}, "its_most_stretched_bond": "C–O, by 9%", "bader_charge_of_the_bound_molecule_e": -1.48, "binding_energy_eV": {"r²SCAN+rVV10": -4.14, "rev-vdW-DF2": -3.49, "optB88-vdW": -3.22, "spread": "0.92 eV (22%)"}, "vibrations": "calculated", "desorption": {"log10_prefactor_per_second_at_250_C": 20.8, "log10_rate_constant_per_second": {"r²SCAN+rVV10": [-28.4, -19.0, -12.6], "rev-vdW-DF2": [-20.7, -12.7, -7.4], "optB88-vdW": [-17.4, -10.1, -5.1], "spread": [11.0, 8.9]}}}, "fastest_reaction_by_r²SCAN+rVV10_at_250_C": {"equation": "Ru(dmbd)(CO)₃ → Ru(dmbd)(CO)₂* + CO*", "doubts": ["Some of these results are doubtful; see the notes after them."], "sort": "scission of its Ru–CO bond", "bader_charge_of_the_gas's_atoms_at_its_end_e": -1.04, "vibrations": "calculated", "notes_on_the_results": {"doubts": ["No barrier was found on the path to its product, so its rate is an upper limit.", "Its reaction energy is that of a lower form of the product, to which no way was calculated."]}}, "log10_rate_of_the_fastest_reaction_per_site_per_second": {"r²SCAN+rVV10": [4.2, 4.1, 4.1], "rev-vdW-DF2": [4.2, 4.1, 4.1], "optB88-vdW": [4.2, 4.1, 4.1], "spread": [0.0, 0.0, 0.0]}, "other_reactions": [{"equation": "Ru(dmbd)(CO)₃ → C₉H₉O₃Ru* + H*, by C–H scission", "doubts": ["Some of these results are doubtful; see the notes after them."], "notes_on_the_results": {"doubts": ["In its product's settled form a further bond (Ru–C) is 43% longer than in the gas, and so has all but parted.", "Its reaction energy is that of a lower form of the product, to which no way was calculated."]}}]}, "HfO₂": {"cell": "1.19 nm², 105 atoms before the gas, 1×1 k-points and 540 eV", "doubts": ["Some of these results are doubtful; see the notes after them."], "whole_molecule": {"held_by": "1 hydrogen bond between its O and the face's H", "shortest_distances_Å": {"its O to the face's H": 2.0}, "bader_charge_of_the_bound_molecule_e": -0.02, "binding_energy_eV": {"r²SCAN+rVV10": -1.09, "rev-vdW-DF2": -0.86, "optB88-vdW": -1.19, "HSE06-D3(BJ)": -1.31, "ωB97M-V": -1.18, "spread": "0.45 eV (41%)"}, "vibrations": "calculated", "desorption": {"log10_prefactor_per_second_at_250_C": 18.3, "log10_rate_constant_per_second": {"r²SCAN+rVV10": [6.6, 8.9], "rev-vdW-DF2": [9.4, 11.1, 12.2], "optB88-vdW": [5.4, 7.9, 9.6], "HSE06-D3(BJ)": [4.1, 6.8, 8.6], "ωB97M-V": [5.5, 8.0, 9.7]}}}, "fastest_reaction_by_r²SCAN+rVV10_at_250_C": {"equation": "Ru(dmbd)(CO)₃ → Ru(dmbd)(CO)₂* + CO", "doubts": ["Some of these results are doubtful; see the notes after them."], "sort": "loss of its CO to the gas", "lengths_at_its_top_Å": {"Ru–C, parting": 2.02, "Ru–O, forming": 2.98}, "barrier_eV": {"r²SCAN+rVV10": 1.81, "rev-vdW-DF2": 1.79, "optB88-vdW": 1.73, "HSE06-D3(BJ)": 1.97, "ωB97M-V": 2.09, "spread": "0.36 eV (20%)"}, "reaction_energy_with_the_by_product_in_the_gas_eV": {"r²SCAN+rVV10": 0.57, "rev-vdW-DF2": 0.81, "optB88-vdW": 0.48, "HSE06-D3(BJ)": 0.36, "ωB97M-V": 0.15, "spread": "0.66 eV (116%)"}, "the_same_with_the_product_settled_to_a_lower_form_which_the_rates_do_not_use_eV": {"r²SCAN+rVV10": 0.27, "rev-vdW-DF2": 0.56, "optB88-vdW": 0.25, "HSE06-D3(BJ)": 0.15, "ωB97M-V": 0.0, "spread": "0.56 eV (207%)"}, "desorption_barrier_of_the_by_product_eV": {"r²SCAN+rVV10": 0.2, "rev-vdW-DF2": 0.18, "optB88-vdW": 0.23, "HSE06-D3(BJ)": 0.22, "ωB97M-V": 0.17, "spread": "0.06 eV (30%)"}, "vibrations": "calculated", "log10_prefactor_per_second_at_250_C": 13.2, "notes_on_the_results": {"doubts": ["Its saddle is very loose, or another motion's."]}}, "log10_rate_of_the_fastest_reaction_per_site_per_second": {"rev-vdW-DF2": [-12.9, -10.7, -9.2], "optB88-vdW": [-8.3, -6.9, -6.0], "HSE06-D3(BJ)": [-10.1, -8.1, -7.0], "ωB97M-V": [-12.6, -8.9]}, "other_reactions": [{"equation": "O–H* + Ru(dmbd)(CO)₃ → O–Ru(CO)₃(dmbd·H)*", "doubts": ["Some of these results are doubtful; see the notes after them."], "notes_on_the_results": {"doubts": ["At 250 °C its product mostly falls back.", "A path with a saddle 0.57 eV lower was passed over, for its poorer product or its other stages.", "Its reaction energy is that of a lower form of the product, to which no way was calculated."]}}], "notes_on_the_results": {"doubts": ["D3's coefficients for Ru switch near these structures, by a step of about 0.10 eV for each such atom, so HSE06-D3(BJ)'s values are less sure."]}}}, "co_reactant_on_the_clean_surface": {"Ru(0001)": {"cell": "1.01 nm², 64 atoms before the gas, 3×3 k-points and 510 eV", "doubts": ["Some of these results are doubtful; see the notes after them."], "whole_molecule": {"held_by": "2 bonds between its H and the face's Ru", "shortest_distances_Å": {"its H to the face's Ru": 1.7}, "its_most_stretched_bond": "H–H, by 28%", "bader_charge_of_the_bound_molecule_e": -0.07, "binding_energy_eV": {"r²SCAN+rVV10": -0.68, "rev-vdW-DF2": -0.51, "optB88-vdW": -0.43, "spread": "0.25 eV (37%)"}, "vibrations": "calculated", "desorption": {"log10_prefactor_per_second_at_250_C": 14.7, "log10_rate_constant_per_second": {"r²SCAN+rVV10": [7.1, 8.5, 9.5], "rev-vdW-DF2": [9.1, 10.2, 10.9], "optB88-vdW": [10.1, 11.0]}}}, "fastest_reaction_by_r²SCAN+rVV10_at_250_C": {"equation": "H₂ → H* + H*", "doubts": ["Some of these results are doubtful; see the notes after them."], "sort": "scission of its H–H bond", "lengths_at_its_top_Å": {"H–H, parting": 1.17}, "bader_charge_of_the_gas's_atoms_at_its_end_e": -0.56, "barrier_eV": {"r²SCAN+rVV10": 0.02, "rev-vdW-DF2": 0.03, "optB88-vdW": 0.04, "spread": "0.02 eV"}, "top_eV": {"r²SCAN+rVV10": -0.66, "rev-vdW-DF2": -0.48, "optB88-vdW": -0.38, "spread": "0.28 eV (42%)"}, "reaction_energy_eV": {"r²SCAN+rVV10": -1.38, "rev-vdW-DF2": -1.17, "optB88-vdW": -1.04, "spread": "0.34 eV (25%)"}, "vibrations": "calculated", "notes_on_the_results": {"doubts": ["By r²SCAN+rVV10 at 250 °C its H could return within a second, so its rate holds only if that H is carried off."]}}, "log10_rate_of_the_fastest_reaction_per_site_per_second": {"r²SCAN+rVV10": [6.3, 6.2, 6.2], "rev-vdW-DF2": [6.3, 6.2, 6.2], "optB88-vdW": [6.3, 6.2, 6.2], "spread": [0.0, 0.0, 0.0]}, "notes_on_the_results": {"doubts": ["The bound molecule has a bond far longer than in the gas (H–H, by 28%), so it's only loosely called whole."]}}}, "co_reactant_on_what_the_precursor_leaves_at_250_C": {"HfO₂": {"the_fragment": "It's the product of Ru(dmbd)(CO)₃ → Ru(dmbd)(CO)₂* + CO. The fragment is taken as given. By r²SCAN+rVV10 at 250 °C and 10 Pa it forms at 10^-8.7 s⁻¹ for each site. That first reaction has doubts of its own. An atom that is called the face's may be the fragment's.", "cell": "1.19 nm², 126 atoms before the gas, 1×1 k-points and 540 eV", "whole_molecule": {"held_by": "no bond or hydrogen bond, going by distances", "shortest_distances_Å": {"its H to the face's Hf": 2.85}, "bader_charge_of_the_bound_molecule_e": 0.0, "binding_energy_eV": {"r²SCAN+rVV10": -0.13, "rev-vdW-DF2": -0.1, "optB88-vdW": -0.14, "HSE06-D3(BJ)": -0.13, "ωB97M-V": -0.12, "spread": "0.04 eV (31%)"}, "vibrations": "calculated", "desorption": {"log10_rate_constant_per_second": {"r²SCAN+rVV10": ["at once", "at once", "at once"], "rev-vdW-DF2": ["at once", "at once", "at once"], "optB88-vdW": ["at once", "at once", "at once"], "HSE06-D3(BJ)": ["at once", "at once", "at once"], "ωB97M-V": ["at once", "at once", "at once"]}}}, "fastest_reaction_by_r²SCAN+rVV10_at_250_C": {"equation": "Ru(dmbd)(CO)₂* + H₂ → Ru(dmbd)(CO)₂(H₂), which leaves the face", "sort": "displacement of the whole fragment from the face", "lengths_at_its_top_Å": {"Ru–O, parting": 3.14, "Ru–H, forming": 2.78}, "barrier_eV": {"r²SCAN+rVV10": 0.77, "rev-vdW-DF2": 0.64, "optB88-vdW": 0.65, "HSE06-D3(BJ)": 0.68, "ωB97M-V": 0.73, "spread": "0.13 eV (17%)"}, "top_eV": {"r²SCAN+rVV10": 0.64, "rev-vdW-DF2": 0.55, "optB88-vdW": 0.51, "HSE06-D3(BJ)": 0.55, "ωB97M-V": 0.6, "spread": "0.13 eV (20%)"}, "reaction_energy_with_the_by_product_in_the_gas_eV": {"r²SCAN+rVV10": 0.95, "rev-vdW-DF2": 0.68, "optB88-vdW": 1.0, "HSE06-D3(BJ)": 0.93, "ωB97M-V": 0.87, "spread": "0.32 eV (34%)"}, "desorption_barrier_of_the_by_product_eV": {"r²SCAN+rVV10": 1.01, "rev-vdW-DF2": 0.79, "optB88-vdW": 1.11, "HSE06-D3(BJ)": 1.23, "ωB97M-V": 1.13, "spread": "0.44 eV (44%)"}, "vibrations": "calculated"}, "log10_rate_of_the_fastest_reaction_per_site_per_second": {"r²SCAN+rVV10": [-3.2, -1.6, -0.5], "rev-vdW-DF2": [-2.1, -0.7, 0.3], "optB88-vdW": [-1.8, -0.4, 0.5], "HSE06-D3(BJ)": [-2.0, -0.7, 0.3], "ωB97M-V": [-2.7, -1.2, -0.2], "spread": [1.4, 1.2, 1.0]}, "other_reactions": [{"equation": "Ru(dmbd)(CO)₂* + H₂ → RuH(CO)₂(dmbd·H)*, and then RuC₈H₁₂O₂ leaves to the gas", "doubts": ["Its top is the highest structure on the lowest way through all that DFT's search calculated, and may be no true saddle.", "Some of these results are doubtful; see the notes after them."], "r²SCAN+rVV10": {"top_eV": 0.64, "reaction_energy_with_the_by_product_in_the_gas_eV": 0.77}, "notes_on_the_results": {"doubts": ["A stretch of that way, between two like minima, has no located saddle, and a higher one may lie there.", "Its by-product was taken away and the rest relaxed. A short scan of any bond that held it met nothing harder than the reaction itself, but no saddle was searched for, so the rate is an upper limit."]}}, {"equation": "Ru(dmbd)(CO)₂* + H₂ → Ru(dmbd)(CO)(H₂)* + CO", "r²SCAN+rVV10": {"top_eV": 1.76, "reaction_energy_with_the_by_product_in_the_gas_eV": 1.39}}]}}, "comparison": {"about": "These are calculated steps on ideal slabs, and no forecast of whether or where a film grows, even where the methods agree. A rule that we built on such steps called 22 of 50 published cases of selective deposition rightly (44%), where always saying “no selectivity” gets 25. What follows comes from the same states as the rates above. The precursor's uptake is how often an empty site gains it for at least a second. Where the bound molecule stays that long, every collision is assumed to count, less any that a calculated saddle before that state turns back. Otherwise it's the collisions times the chance of its likeliest reaction that leaves its central atom there. It has a range where a product can fall back or carry that atom off, or where the whole molecule, if it ignored its neighbours, would fill most sites but leaves within a second, as the further step that uses that state up takes a second or no time. Where r²SCAN+rVV10 has a by-product leave within that second, its calculated exit is the further step, and gives no range.", "log10_of_the_precursor's_uptake_on_Ru(0001)_over_that_on_HfO₂": {"rev-vdW-DF2": [17.1, 14.9, 13.3], "optB88-vdW": [12.5, 11.1, 10.1]}, "at_250_C": "By r²SCAN+rVV10, on Ru(0001) the precursor binds by 4.1 eV and stays, and is assumed to be taken up at every collision, which is an upper limit, as any barrier on its way in is left out. On HfO₂ the precursor is taken up by reacting (Ru(dmbd)(CO)₃ → Ru(dmbd)(CO)₂* + CO), at about 10^-9 s⁻¹. On HfO₂ that reaction may have an easier way than the one that is given, so the rate may be too low. Its calculated uptake is at least tenfold faster on Ru(0001) by all 3 methods."}}